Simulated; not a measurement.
{"what": "the Mo 3d XPS line, atom by atom", "series": ["the Mo 3d line in this stack, by the atom's bonds and depth, with typical atoms of the commonest and the most unlike bondings"], "stack": "h-BN on monolayer MoS₂", "model": "The clean cell has 330 atoms and is 11.4 × 19.8 Å in the plane. It repeats 6 Å of monolayer MoS₂ and 10 Å of h-BN, with no vacuum. The periodic stack alternates unstrained monolayer MoS₂ with three layers of h-BN, which are turned to fit its cell and compressed by about 0.3%. No bond crosses the van der Waals gaps. Its atoms and its period were relaxed in r²SCAN+rVV10, from one relative shift of the layers.", "method": "XPS binding energies by ΔSCF in VASP 6.6.1, with plane waves to 420 eV and PAW potentials, in the screened hybrid HSE06, the meta-GGA r²SCAN and the GGA PBEsol, each self-consistent. A binding energy is the total energy with one core electron taken from one atom, less the ground state's, with the atoms held. The valence electrons relax about the hole. The hole is spherical and has no spin, and the other core electrons are frozen, so there are no multiplets, spin–orbit splittings, satellites or widths. The structures were relaxed beforehand in our DFT code's HSE06 with D3(BJ). The runs have the one k-point (¼, ¼, ¼). The electron leaves the cell, and the hole's periodic images are removed by this study's own solution of Komsa and Pasquarello's model, with the layers' calculated optical permittivities. That leaves a lone hole at its nearest interface, with the thick layer on each side going on for ever, and with any layer of under 8.5 Å between them as it is. No layer has free carriers. That model has 0.5 Å of vacuum on each side of the monolayer, which best fitted the calculated potential about holes in such stacks. The PAW files are B_GW, Mo_sv, N and S_GW. VASP's warning from BRMIX comes once, as a charged cell's run starts from neutral atoms' densities, and is harmless there. Where mixing didn't settle, a run went on by direct minimisation, and any error from FEXCP is that first try's.", "known_errors": "Against measurements, this study's HSE06 values (r²SCAN's at metals) were off on average by 0.32 eV (28.4%) in 55 shifts of atoms at interfaces or defects (with the right sign in 50 of the 51 of 0.3 eV or more), 0.33 eV (12.1%) in 16 shifts between layers (with the right sign in 16 of the 16 of 0.3 eV or more) and 0.42 eV (42% of a typical shift of 1 eV) in 38 lines counted from another element's or from a metal's Fermi level. Our marks are 25% with nine right signs in ten for each of the first two groups, and 0.5 eV for the third. By those, the first misses. Without GeO₂'s values, whose miss led us to change Ge's PAW file, the first group was 0.29 eV (26.6%) off, and the first misses. 49 more measured values have no calculated one. A measured peak's assignment to a bonding is itself often inferred, and some were measured on another shell, as Ga's and Ge's 3d. As a test of the frozen core, HSE06's shifts between gas molecules were set against all-electron ΔSCF in PySCF: Mo 3d was, in one shift, 0.33 eV (7%) too large. In r²SCAN, a cell of twice the area moved six shifts in three clean stacks by up to 0.04 eV (4% of a shift of 1 eV), and a 4 × 4 mesh of k-points by up to 0.01. A shift between two layers includes this model's interface dipole. Its error can only be judged from the band offsets, which have the functional's own error too.", "conventions": "A shift is positive where the binding energy is higher, and counts from a layer's mean line in the clean stack: Mo 3d from that of the monolayer MoS₂. A mean line is that of the layer's regular inner atoms, with their mean initial state and the mean screening of up to three of them. A shift's initial-state part is that of the core's Kohn–Sham level in the ground state, and its final-state part is the rest, which comes from how the hole is screened. Each binding energy is calculated as a difference from the same line in a gas, and put on an absolute scale by the measured Mo 3d₅/₂ at 233.9 eV in Mo(C₅H₅)₂H₂ (as given in Wiebelhaus, Inorg. Chem.). A shift uses no measured value. The valence edge of monolayer MoS₂ is the lone sheet's, at the layer's middle in the clean stack, in each functional's own bands, and a crystal's includes spin–orbit coupling. Its distance from this cell's last filled level is our DFT code's, with r²SCAN's for PBEsol. A measurement from the Fermi level is higher by that level's height over the edge. An IAO charge is an atom's charge in our DFT code's intrinsic atomic orbitals, in HSE06, without the hole. Atoms keep their numbers in the clean stack. A depth counts from the plane that divides two layers, which an interface's own atoms can lie on either side of. Interface 1 is monolayer MoS₂ under h-BN. Interface 2 is monolayer MoS₂ over h-BN.", "mean_lines": [{"line": "Mo 3d", "layer": "monolayer MoS₂", "inner_atoms": 26, "of_which_a_hole_counts_in_the_mean": 1, "shift_eV": "the zero", "Mo 3d₅/₂ binding energy from the valence edge of monolayer MoS₂, eV": {"HSE06": 228.3, "r²SCAN": 228.47, "PBEsol": 228.47}, "standard_deviation_of_their_initial_state_shifts_in_PBEsol_eV": 0.01, "slope_of_the_layer's_initial_state_shifts_along_z_in_PBEsol_eV_per_nm": 0.0, "part of the line that is screening by the other layers, in the continuum model, eV": 0.12}], "atoms_with_a_hole": [{"atom": "Mo29", "place": "3.1 Å into the monolayer MoS₂ from interface 2", "bonds_angstrom": {"S30": 2.388, "S31": 2.388, "S18": 2.388, "S17": 2.388, "S14": 2.389, "S15": 2.389}, "iao_charge": 0.41, "Mo 3d shift, eV": {"HSE06": 0.0, "r²SCAN": 0.0, "PBEsol": 0.0}, "parts_of_PBEsol's_shift_eV": {"initial_state": 0.0, "final_state": 0.0}}], "PBEsol's initial-state shifts of all the Mo atoms, with no hole": [{"layer": "monolayer MoS₂", "bonded_to": "six S", "atoms": 26, "mean_eV": 0.0, "range_eV": [-0.01, 0.01]}], "median minutes for one hole on 32 CPUs, with each functional starting from the last one's orbitals": {"PBEsol": 5.7, "r²SCAN": 9.3, "HSE06": 56.6}, "run_times": ["single points of the ground state in VASP, in PBEsol, then r²SCAN, then HSE06 (330 atoms): 2,645 s on 32 vCPUs (AMD EPYC).", "single points with a core hole in VASP, in PBEsol, then r²SCAN, then HSE06 (330 atoms): 4,296 s on 32 vCPUs (AMD EPYC)."]}